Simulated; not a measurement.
{"formula": "SmSI", "space_group": "R-3m", "property": "electric field gradients and quadrupole couplings", "method": {"name": "r²SCAN+rVV10", "program": "our DFT code", "known_error": "In our tests on 74 crystals, 83 quadrupole couplings of various elements lay typically 10% from the measured ones, and within 25% four times in five, though small ones can be far off."}, "notes": ["The gradients are for atoms at rest. Vzz is the tensor's principal value of largest size. A coupling is the size of eQVzz/h, for the isotope's tabulated quadrupole moment Q (Stone, IAEA, INDC(NDS)-0833, 2021).", "Spin–orbit coupling is left out, which can move the gradients at and beside I. In our tests it moved some heavy elements' by next to nothing, and Bi's in Bi₂Se₃ by over half.", "Any hyperfine field from the 4f moments of Sm is left out.", "The remaining notes are on the crystal's structure and ground state.", "Sm is calculated as trivalent, with its 4f electrons held in the core, so their moment and levels are left out. Its PAW file is pslibrary's, regenerated with an added f projector that was set by agreement with VASP.", "Sm's empty 4f level may really lie below the conduction band, and narrow the gap.", "The gap in r²SCAN+rVV10 is usually too narrow, unless a real 4f level lies inside it.", "With spin–orbit coupling a gap in r²SCAN+rVV10 is usually too narrow, so it needn't be nearer the real one than the gap without.", "The ground state's values with spin–orbit coupling are our DFT code's without it, plus the changes that VASP finds in r²SCAN, since our DFT code can't add it with our PAW files that hold 4f electrons in the core."], "caution": "The crystal's structure or ground state is in some doubt; see the notes after the results.", "values": {"sites": {"Sm": {"Vzz_1e21_V_per_m2": null}, "S": {"Vzz_1e21_V_per_m2": -0.84, "asymmetry": 0.0, "isotope": "33S", "quadrupole_coupling_size_MHz": 1.41, "highest_NQR_line_MHz": 0.707}, "I": {"Vzz_1e21_V_per_m2": -2.97, "asymmetry": 0.0, "Vzz_axis": "along c", "isotope": "127I", "quadrupole_coupling_size_MHz": 49.3, "highest_NQR_line_MHz": 14.8}}}, "structure": {"cell": {"a": 4.552, "c": 32.735}, "sites": [["Sm", "6c", 0, 0, 0.1119], ["S", "6c", 0, 0, 0.1982], ["I", "6c", 0, 0, 0.3842]], "relaxed_in": "r²SCAN+rVV10", "starting_structure": "a measured one from the Crystallography Open Database"}, "ground_state": {"method": "r²SCAN+rVV10", "program": "our DFT code", "energy_above_hull_meV_per_atom": 0, "magnetic_order_without_4f_moments": "none"}, "notes_on_the_results": {"notes": ["In 10²¹ V/m², Vzz comes out as +4.68 (asymmetry 0.00) at Sm. That isn't given as a value, since the 4f electrons are frozen as a round shell, which leaves out their own gradient.", "By Löwdin's projections, I's p orbital along the axis of Vzz holds 1.79 electrons, and the two across it 1.78 each on average. These counts move charge from anions to cations, so they compare only between sites with like neighbours, and to about 0.03 electron. In our tests an imbalance of under 0.2 electron followed the gradient poorly.", "The remaining notes are on the crystal's structure and ground state.", "The ground state's band edges weren't searched for again with spin–orbit coupling, so its gap with that may be too wide."]}, "run_times": {"this_property": ["Our DFT code, r²SCAN+rVV10 single point with electric field gradients (6 atoms, 242 k-points): 17 s on 4 vCPUs (AMD EPYC).", "Our DFT code, r²SCAN+rVV10 single point (6 atoms, 242 k-points): 13 s on 4 vCPUs (AMD EPYC).", "Together these used 2.0 vCPU-minutes."]}}